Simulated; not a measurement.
{"formula": "K2Ce2CoO6", "space_group": "C2/m", "property": "relaxed structure and formation energy", "method": {"name": "r²SCAN+U (U = 1 eV on Ce and 2.3 eV on Co)", "program": "dft", "known_error": "On oxides and halides of Ce and uranium in our tests, it missed measured formation enthalpies by 0.04 eV per atom on average."}, "notes": ["A learned potential took the relaxation's first steps, and DFT finished it. No distortion of lower symmetry was looked for, except any that an order of spins or orbitals brings, so the crystal may be unstable against one.", "The hull is built from a list of measured and predicted phases of these elements, in the same method. Most of those were relaxed by a learned potential and then loosely by DFT, which in a few left the potential's cell as it was.", "The energies of the metals with a U, and of O₂, F₂ and Cl₂, each have a shift that is fitted to measured formation enthalpies.", "A label such as O1 counts that element's sites, in the structure's order.", "The formation energy is relative to bcc K, Ce's fitted energy, Co's fitted energy and O₂'s fitted energy.", "Our list of phases has no other structure of this formula, so none was compared.", "In our tests on oxides, the gap in r²SCAN with a U missed measured ones by 0.5 eV on average, and was about as often too wide as too narrow.", "r²SCAN+U can choose the wrong magnetic order, or give one to a crystal that really has none."], "caution": "Some of these results are doubtful; see the notes after them.", "structure": {"cell": {"a": 5.837, "b": 10.515, "c": 6.442, "beta": 104.66}, "sites": [["K", "4g", 0, 0.1528, 0], ["Ce", "4h", 0, 0.3359, 0.5], ["Co", "2c", 0, 0, 0.5], ["O", "4i", 0.2555, 0, 0.3392], ["O", "8j", 0.22, 0.1786, 0.6813]], "relaxed_in": "r²SCAN+U (U = 1 eV on Ce and 2.3 eV on Co)", "before_relaxation": {"source": "a calculated one from the Alexandria database", "space_group": "C2/m", "cell": {"a": 5.859, "b": 10.651, "c": 6.5, "beta": 104.24}, "sites": [["K", "4g", 0, 0.1531, 0], ["Ce", "4h", 0, 0.336, 0.5], ["Co", "2c", 0, 0, 0.5], ["O", "4i", 0.2554, 0, 0.3426], ["O", "8j", 0.2219, 0.1812, 0.6816]]}}, "values": {"formation_energy_eV_per_atom": -2.606, "energy_above_hull_meV_per_atom": 113, "band_gap_eV": 2.18, "gap_is_direct": false, "least_direct_gap_eV": 2.19, "density_g_per_cm3": 4.46, "volume_Å3_per_atom": 17.39, "magnetic_order": "ferromagnetic", "kind_of_order_is_decided_in_this_method": false, "net_moment_μB_per_formula_unit": 3.0, "dimensions_of_bonding": 3, "is_polar": false, "nearest_neighbours_Å": {"Co–O": 2.02, "Ce–O": 2.23, "K–O": 2.7}, "neighbours": {"K": "6 O (2 at 2.70, 2 at 2.82 and 2 at 2.89 Å)", "Ce": "6 O (2 at 2.23, 2 at 2.24 and 2 at 2.31 Å) [CeO₆ octahedron, angles 80 to 105°]", "Co": "6 O (2 at 2.02 and 4 at 2.40 Å, the nearest two 180° apart) [CoO₆ octahedron, uneven bonds, angles 77 to 103°]", "O1": "1 Co at 2.02 Å, 2 Ce at 2.31 Å and 2 K at 2.82 Å", "O2": "2 Ce at 2.23 and 2.24 Å, 1 Co at 2.40 Å and 2 K at 2.70 and 2.89 Å"}, "shortest_distances_of_other_pairs_Å": {"K–K": 3.21, "Ce–Co": 3.39, "Ce–Ce": 3.43, "K–Co": 3.6, "K–Ce": 3.75}, "lowest_mixture_of_other_formulas": [{"formula": "K2CeO3", "space_group": "C2/m", "share_of_atoms": 0.545, "formation_energy_eV_per_atom": -2.691, "structure_is_by_analogy": true}, {"formula": "CeO2", "space_group": "Fm-3m", "share_of_atoms": 0.273, "formation_energy_eV_per_atom": -3.768, "structure_is_from": "the Materials Project"}, {"formula": "CoO", "space_group": "P6_3mc", "share_of_atoms": 0.182, "formation_energy_eV_per_atom": -1.233, "structure_is_from": "the Materials Project"}], "energy_above_that_mixture_meV_per_atom": 113}, "notes_on_the_results": {"notes": ["Another state ties with parallel spins, which are shown by convention.", "The lowest orders that were compared lie within 1 meV per magnetic atom of each other, so in this method the crystal would order only below about 10 K, if at all, unless other pairs of spins couple more strongly.", "Through its 6 O, Ce shares edges with 3 Ce and 3 Co. Through its 6 O, Co shares edges with 6 Ce. That count leaves out K.", "The CoO in the mixture lies 4 meV per atom below its usual form, which is in space group Fm-3m (COD 1533087).", "The magnetic order is undecided, since the lowest states are too close to rank with confidence.", "Occupations of the f and d shells' natural orbitals, out of 1 for each spin, with U = 1 eV on Ce and 2.3 eV on Co: Ce, 0.14, 0.10, 0.09, 0.04 × 2, 0.03, 0.00 in both spins; Co, majority 1.00 × 4, 0.98 and minority 0.99 × 2, 0.15, 0.08, 0.05.", "The electrons with a U may settle in several states, and this is the lowest that a search found in this cell.", "The band gap is indirect, from Γ to the zone-boundary point k = (0, 0, 0.5). Both edges of the gap belong to the minority spin. The least direct gap within one spin lies at Γ. Here k is in the reciprocal axes of the conventional cell."]}, "run_times": {"relaxation_and_ground_state": ["The learned potential PET-OMat, first guess at the structure, which DFT may not use (11 atoms): 7 s on 4 vCPUs (Intel Xeon).", "r²SCAN+U single point, 9 runs: from 21 s (11 atoms, 30 k-points, spin-polarised, light settings) to 1.8 min (11 atoms, 60 k-points, spin-polarised) on 4 vCPUs (Intel Xeon), summing to 7.8 min.", "r²SCAN+U single point, 7 runs (spin-polarised): from 29 s (22 atoms, 32 k-points, light settings) to 96 s (22 atoms, 120 k-points) on 16 vCPUs (Intel Xeon), summing to 5.6 min.", "r²SCAN+U search for the lowest filling of the orbitals, 2 runs (11 atoms, 18 k-points, spin-polarised, light settings): 27 to 53 s each on 4 vCPUs (Intel Xeon).", "r²SCAN+U relaxation (11 atoms, 60 k-points, spin-polarised, 8 steps): 60 s on 16 vCPUs (Intel Xeon).", "r²SCAN+U single point with band energies, 2 runs (11 atoms, 240 k-points, spin-polarised): 29 s (bands at 10 k-points) and 58 s (bands at 119 k-points) on 16 vCPUs (Intel Xeon).", "Together these used 2.8 vCPU-hours."]}}